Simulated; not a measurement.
{"formula": "Cu2HfTe2Se", "space_group": "C2/m", "property": "point defect", "of": {"defect": "Cu on Hf's site"}, "method": {"name": "r²SCAN supercell at one k-point, searched from several starting structures in PBEsol, corrected for its size, and set against HSE06's band edges", "program": "VASP 6.6.1, with our DFT code for the band edges and the permittivity, and pydefect 0.10.1 for the correction"}, "notes": ["Charges from +1 to −3 were calculated, in a supercell of 48 atoms whose images lie 10.8 Å apart. There, at one mean-value k-point, away from Γ, VASP relaxed 17 defect structures with PBEsol, and then, with r²SCAN, the best at each charge that the defect held. A relaxation stops, often at its first step in the second functional, once it is predicted to gain under 4 meV more in the first or 8 meV in the second, and that gain is counted. One that runs out of steps may have up to 50 meV left. The size correction (after Kumagai and Oba) uses a static permittivity of 11 to 20 by axis.", "The remaining notes are on the crystal's structure and ground state.", "r²SCAN puts Cu's and Ag's filled d levels too high, so such a compound's gap is typically 0.6 to 1.1 eV too narrow, and can close."], "caution": "Some of these results are doubtful; see the notes after them.", "values": {"host_band_gap_eV": 0.89, "stable_charges": [0, -1, -2, -3], "further_charges_may_be_stable": true, "transition_levels": [{"charges": "0/-1", "above_valence_band_eV": null, "below_conduction_band_eV": null}, {"charges": "-1/-2", "above_valence_band_eV": 0.08, "below_conduction_band_eV": 0.81}, {"charges": "-2/-3", "above_valence_band_eV": 0.86, "below_conduction_band_eV": 0.02}], "formation_energy_with_fermi_level_at_valence_band_top_eV": {"0": null, "-1": 1.82, "-2": 1.9, "-3": 2.77}, "formation_energy_with_fermi_level_in_mid_gap_eV": 1.01, "growth_for_these_energies": {"favours_the_defect": "most", "chemical_potentials_from_elements_at_0_K_eV": {"Cu": 0.0, "Hf": -2.68}, "in_equilibrium_with": ["the phases into which the crystal would decompose, in its place", "elemental Cu", "solid Cu₇Te₄ from OQMD", "solid Cu₂HfTe₃ from the Materials Project"]}, "unpaired_electrons": {"-1": 2, "-2": 1, "-3": 0}}, "structure": {"cell": {"a": 19.885, "b": 4.021, "c": 7.238, "beta": 98.39}, "sites": [["Cu", "4i", 0.0451, 0, 0.1569], ["Cu", "4i", 0.287, 0, 0.5761], ["Hf", "4i", 0.3579, 0, 0.9488], ["Te", "4i", 0.2498, 0, 0.2166], ["Te", "4i", 0.419, 0, 0.6294], ["Se", "4i", 0.083, 0, 0.854]], "relaxed_in": "r²SCAN", "starting_structure": "a calculated one from the Open Quantum Materials Database"}, "ground_state": {"method": "r²SCAN", "program": "our DFT code", "energy_above_hull_meV_per_atom": 14, "magnetic_order": "none"}, "notes_on_the_results": {"notes": ["Aligned by the mean electrostatic potential, HSE06's valence-band top lies 0.31 eV below r²SCAN's, and its conduction-band bottom 0.09 eV above r²SCAN's, whose gap is 0.49 eV with the supercell's settings. These values leave out spin–orbit coupling, which narrows the ground state's gap by 0.09 eV. Unless it is said below, a deep level stays put while those edges move, so its depth changes by that edge's shift.", "The level (0/−1) isn't given: a further hole may well be held like the one before it, but this method can't show how deeply. It isn't known whether the defect can turn positive. At a charge of −1 the hole has a wide orbital made of the band's own states, so that hole's energy is counted from the valence-band top, and moves with it from r²SCAN to HSE06. It isn't clear whether one of its orbitals shifts with a band edge from r²SCAN to HSE06, which leaves its deepest level unsettled.", "At a charge of −3, it has 2 Se at 2.44 Å, 3 Cu at 2.52 to 2.96 Å and 1 Te at 2.58 Å, where Hf had 2 Se at 2.64 Å, 4 Te at 2.76 to 3.10 Å and 3 Cu at 2.86 to 2.96 Å (of which 3 Te are now 3.68 to 3.76 Å away), and lies 0.9 Å off the site. At a charge of −2, with one unpaired electron and 53% of the atoms' spin on one Te and three Cu, it has 2 Se at 2.38 to 2.41 Å, 2 Cu at 2.48 to 2.55 Å and 1 Te at 2.58 Å, where Hf had 2 Se at 2.64 Å, 4 Te at 2.76 to 3.10 Å and 3 Cu at 2.86 to 2.96 Å (of which 1 Cu is now 3.42 Å away and 3 Te are now 3.80 to 3.96 Å away), and lies 1.1 Å off the site. At a charge of −1, with two unpaired electrons and 37% of the atoms' spin on one Te and three Cu, it has 2 Se at 2.38 Å, 2 Cu at 2.50 to 2.55 Å and 1 Te at 2.57 Å, where Hf had 2 Se at 2.64 Å, 4 Te at 2.76 to 3.10 Å and 3 Cu at 2.86 to 2.96 Å (of which 1 Cu is now 3.49 Å away and 3 Te are now 3.79 to 4.00 Å away), and lies 1.1 Å off the site.", "These energies put the crystal 14 meV per atom above its competing phases of other formulas, which is within the functional's error, so it is taken as level with them, which narrows the chemical potentials' range or fixes them.", "Where Cu has a partly filled d or f shell, its levels are less sure, since r²SCAN misplaces such a shell. That near the conduction-band bottom, and at so high a charge, (−2/−3) may not lie in the gap at all, given the error of the correction for the cell's size.", "These further numbers aren't settled. By r²SCAN's own states, at 0, −1, −2 and −3, (0/−1) lies 0.58 eV inside the valence band. A carrier in a wide orbital is counted from its band edge there, and moves with it from r²SCAN to HSE06. The energy of so spread a hole depends on the cell. At its one k-point, the perfect crystal's highest filled level lies 0.33 eV below the valence-band top.", "These numbers aren't settled, and are only for information. With the Fermi level at the valence-band top, the formation energy came out at 1.79 eV or less at a charge of 0. A bound isn't a run's energy, but that of the next charge with a weakly bound carrier added.", "The level (−2/−3) lies inside r²SCAN's own conduction band, and would leave the gap if it moved with that edge to HSE06's. The depth of the level (−2/−3) is nearly all the valence-band top's move to HSE06's and the size correction, so it may in truth be shallow. Each charge's spin was chosen at a k-point that splits degenerate levels, and in PBEsol unless another came close there, so a higher one may be the true one. Only the nearest neighbours are listed, so longer bonds may be left out."], "on_the_method": {"known_error": "This sort of defect wasn't checked systematically, but donors' levels deeper than 0.1 eV were 0.4 eV from measured ones on average, and anion vacancies' 0.6 eV; formation energies were 0.5 eV off for Schottky and Frenkel pairs, nearly all in halides, and a like calculation of neutral oxygen vacancies was 0.8 eV off."}}, "run_times": {"this_property": ["Our DFT code, r²SCAN single point (12 atoms, 36 k-points): 14 s on 4 vCPUs (AMD EPYC).", "Our DFT code, HSE06 single point with band energies (12 atoms, 64 k-points, bands at 4 k-points): 6.8 min on 16 vCPUs (AMD EPYC).", "Our DFT code, HSE06 single point (12 atoms, 64 k-points): 3.2 min on 16 vCPUs (AMD EPYC).", "Our DFT code, r²SCAN single point with band energies (12 atoms, 80 k-points, bands at 4 k-points): 19 s on 4 vCPUs (AMD EPYC).", "Our DFT code, r²SCAN DFPT Γ-point phonons, permittivity and Born charges with their ground state (12 atoms, 135 k-points, 375-point k-mesh for the density and further k-points of its own for the field's response): 5.8 min on 16 vCPUs (AMD EPYC).", "pydefect, finite-size charge corrections, 18 runs: 2 to 3 s each on 4 vCPUs, summing to 37 s.", "Its runs, timed or not, include those on the perfect crystal, and any on an element, but not those behind its hull of competing phases."]}}